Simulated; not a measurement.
{"formula": "Y4Rh2Ir", "space_group": "R-3m", "property": "Bader charges", "method": {"name": "r²SCAN, with Bader's analysis of the density", "program": "our DFT code", "known_error": "In our tests on over 100 crystals, our DFT code's and VASP's mean charges of an element differed by 0.01 e in the median, and by about 0.3 e at most, in perchlorates, where our DFT code's match a calculation with all the electrons."}, "notes": ["Sites are numbered by element in the order of the structure's list, and are given only where an element's atoms differ by 0.05 e or more.", "A Bader charge is not an oxidation state: in a salt it's usually smaller, and in an alloy it also counts how the atoms share the space.", "Our own script averages the atoms' charges, and gives any maximum of the density on a bond between two like atoms of a non-metal or metalloid to those atoms.", "Electrons between the atoms, as in an electride, count as an atom's unless the density has a maximum there.", "The values leave out spin–orbit coupling."], "structure": {"cell": {"a": 4.798, "c": 23.76}, "sites": [["Y", "6c", 0, 0, 0.1246], ["Y", "6c", 0, 0, 0.3753], ["Rh", "6c", 0, 0, 0.2506], ["Ir", "3a", 0, 0, 0]], "relaxed_in": "r²SCAN", "starting_structure": "a calculated one from the Alexandria database"}, "values": {"mean_charges_e": {"Y": 1.55, "Rh": -2.1, "Ir": -1.99}, "charges_of_unlike_sites_e": {"Y1": 1.51, "Y2": 1.59}, "mean_basin_volumes_Å3": {"Y": 16.4, "Rh": 32.5, "Ir": 27.5}}, "ground_state": {"method": "r²SCAN", "program": "our DFT code", "energy_above_hull_meV_per_atom": 44, "magnetic_order": "none"}, "run_times": {"this_property": ["Our DFT code, r²SCAN single point with Bader charges (7 atoms, 784 k-points): 21 s on 4 vCPUs (AMD EPYC)."]}}